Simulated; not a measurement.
{"formula": "Ag2Al2TeSe3", "space_group": "C2", "property": "shifts of the vibrations at Γ with pressure", "method": {"name": "harmonic modes at Γ, from force constants by displacements in r²SCAN+rVV10, in cells with 2% less and more volume, with the shape and atoms relaxed", "program": "The DFT code, with our own scripts for the modes and their slopes", "known_error": "In our tests on 14 insulators without moments, half of 62 measured slopes, all under 10 cm⁻¹ per GPa, were met within 0.4, and nine in ten within 1.1."}, "notes": ["A Grüneisen parameter is −d ln ν/d ln V, and a slope is that times the frequency over the bulk modulus, both at zero pressure and 0 K.", "Under 50 cm⁻¹ neither a Grüneisen parameter nor a slope counts as a value, since a small error in the forces can change them much.", "In our tests, two codes' Grüneisen parameters differed by up to 0.15 for lines above 170 cm⁻¹, and mostly by up to 0.4 for those from 90 to 150, and none under 90 was compared. For a line near 90 cm⁻¹ that pressure softens fast, they were −5.9 and −4.4.", "Polar modes are taken at their transverse frequencies.", "The cell's angles change too, so the axes' changes needn't add up to the volume's.", "The values leave out spin–orbit coupling.", "The remaining notes are on the crystal's structure and ground state.", "r²SCAN+rVV10 puts Cu's and Ag's filled d levels too high, so such a compound's gap is typically 0.6 to 1.1 eV too narrow, and can close."], "values": {"highest_mode_slope_cm-1_per_GPa": 7.2, "highest_mode_gruneisen_parameter": 1.15, "least_gruneisen_parameter_of_modes_from_50_cm-1": 0.0, "modes": [{"frequency_cm-1": 23, "symmetry": "B", "allowed_in": "Raman and infrared", "gruneisen_parameter": null, "slope_cm-1_per_GPa": null, "kinetic_energy_and_motion": "Ag 64%, Se 21%"}, {"frequency_cm-1": 27, "symmetry": "A", "allowed_in": "Raman and infrared", "gruneisen_parameter": null, "slope_cm-1_per_GPa": null, "kinetic_energy_and_motion": "Ag 63%, Se 26%"}, {"frequency_cm-1": 55, "symmetry": "A", "allowed_in": "Raman and infrared", "gruneisen_parameter": 0.5, "slope_cm-1_per_GPa": 0.4, "kinetic_energy_and_motion": "Ag 84%"}, {"frequency_cm-1": 60, "symmetry": "B", "allowed_in": "Raman and infrared", "gruneisen_parameter": 0.0, "slope_cm-1_per_GPa": 0.0, "kinetic_energy_and_motion": "Ag 47%, Se 24%, Te 15%"}, {"frequency_cm-1": 86, "symmetry": "B", "allowed_in": "Raman and infrared", "gruneisen_parameter": 0.8, "slope_cm-1_per_GPa": 1.2, "kinetic_energy_and_motion": "Ag 39%, Te 26%, Se 22%"}, {"frequency_cm-1": 91, "symmetry": "A", "allowed_in": "Raman and infrared", "gruneisen_parameter": 0.5, "slope_cm-1_per_GPa": 0.8, "kinetic_energy_and_motion": "Ag 43%, Se 42%"}, {"frequency_cm-1": 133, "symmetry": "A", "allowed_in": "Raman and infrared", "gruneisen_parameter": 0.9, "slope_cm-1_per_GPa": 2.0, "kinetic_energy_and_motion": "Te 44%, Ag 28%, Se 20%"}, {"frequency_cm-1": 136, "symmetry": "B", "allowed_in": "Raman and infrared", "gruneisen_parameter": 1.3, "slope_cm-1_per_GPa": 3.2, "kinetic_energy_and_motion": "Te 64%, Ag 25%"}, {"frequency_cm-1": 142, "symmetry": "B", "allowed_in": "Raman and infrared", "gruneisen_parameter": 2.0, "slope_cm-1_per_GPa": 4.8, "kinetic_energy_and_motion": "Se 52%, Ag 27%"}, {"frequency_cm-1": 147, "symmetry": "B", "allowed_in": "Raman and infrared", "gruneisen_parameter": 1.4, "slope_cm-1_per_GPa": 3.7, "kinetic_energy_and_motion": "Se 91%"}, {"frequency_cm-1": 150, "symmetry": "A", "allowed_in": "Raman and infrared", "gruneisen_parameter": 2.2, "slope_cm-1_per_GPa": 5.8, "kinetic_energy_and_motion": "Se 65%, Ag 27%"}, {"frequency_cm-1": 158, "symmetry": "B", "allowed_in": "Raman and infrared", "gruneisen_parameter": 2.0, "slope_cm-1_per_GPa": 5.6, "kinetic_energy_and_motion": "Se 74%, Ag 23%"}, {"frequency_cm-1": 158, "symmetry": "A", "allowed_in": "Raman and infrared", "gruneisen_parameter": 1.3, "slope_cm-1_per_GPa": 3.7, "kinetic_energy_and_motion": "Se 69%, Ag 17%"}, {"frequency_cm-1": 170, "symmetry": "A", "allowed_in": "Raman and infrared", "gruneisen_parameter": 1.47, "slope_cm-1_per_GPa": 4.3, "kinetic_energy_and_motion": "Se 93%"}, {"frequency_cm-1": 201, "symmetry": "B", "allowed_in": "Raman and infrared", "gruneisen_parameter": 1.04, "slope_cm-1_per_GPa": 3.6, "kinetic_energy_and_motion": "Se 81%, Te 16%"}, {"frequency_cm-1": 313, "symmetry": "B", "allowed_in": "Raman and infrared", "gruneisen_parameter": 1.4, "slope_cm-1_per_GPa": 7.6, "kinetic_energy_and_motion": "Al 77%"}, {"frequency_cm-1": 331, "symmetry": "A", "allowed_in": "Raman and infrared", "gruneisen_parameter": 1.3, "slope_cm-1_per_GPa": 7.5, "kinetic_energy_and_motion": "Al 84%; stretches Al–Se"}, {"frequency_cm-1": 338, "symmetry": "B", "allowed_in": "Raman and infrared", "gruneisen_parameter": 1.57, "slope_cm-1_per_GPa": 9.2, "kinetic_energy_and_motion": "Al 73%, Se 27%; stretches Al–Se"}, {"frequency_cm-1": 341, "symmetry": "A", "allowed_in": "Raman and infrared", "gruneisen_parameter": 1.25, "slope_cm-1_per_GPa": 7.4, "kinetic_energy_and_motion": "Al 82%, Se 16%; stretches Al–Se"}, {"frequency_cm-1": 357, "symmetry": "B", "allowed_in": "Raman and infrared", "gruneisen_parameter": 1.06, "slope_cm-1_per_GPa": 6.6, "kinetic_energy_and_motion": "Al 87%; stretches Al–Se"}, {"frequency_cm-1": 359, "symmetry": "A", "allowed_in": "Raman and infrared", "gruneisen_parameter": 1.15, "slope_cm-1_per_GPa": 7.2, "kinetic_energy_and_motion": "Al 89%; stretches Al–Se"}], "bulk_modulus_GPa": 58, "percent_change_of_axes_for_1_percent_of_volume": {"a": 0.41, "b": 0.33, "c": 0.24}}, "structure": {"cell": {"a": 12.573, "b": 6.013, "c": 6.137, "beta": 117.71}, "sites": [["Ag", "4c", 0.133, 0, 0.873], ["Al", "4c", 0.129, 0.5251, 0.3892], ["Te", "2a", 0, 0.2886, 0], ["Se", "2b", 0, 0.7369, 0.5], ["Se", "4c", 0.2495, 0.2697, 0.7107]], "relaxed_in": "r²SCAN+rVV10", "starting_structure": "a calculated one from the Open Quantum Materials Database"}, "ground_state": {"method": "r²SCAN+rVV10", "program": "dft", "energy_above_hull_meV_per_atom": 29, "magnetic_order": "none"}, "notes_on_the_results": {"notes": ["A separate calculation of its harmonic spectrum, by frozen waves, found no imaginary mode at its own wavevectors."]}, "run_times": {"this_property": ["r²SCAN+rVV10 relaxation in a fixed cell, 9 runs (8 atoms, 200 k-points): from 8 s (1 step) to 25 s (5 steps) on 16 vCPUs (AMD EPYC), summing to 2.6 min.", "r²SCAN+rVV10 finite-difference Γ-point phonons with their ground state, 3 runs (8 atoms, 75 k-points): 69 to 71 s each on 16 vCPUs (AMD EPYC), summing to 3.5 min.", "Together these used 98 vCPU-minutes."]}}